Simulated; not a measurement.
{"fragment": "Ni(acac)", "formula": "NiC5H7O2", "abbreviations": {"acac": "acetylacetonate, C5H7O2"}, "face": "NiAl(100)", "about": "Part of a network of reactions for the thermal atomic layer deposition of NiAl on itself. The slab was cut from the crystal at rev-vdW-DF2's lattice (a = 2.881 Å), and is 8.6 Å thick, with its lowest 57% of atoms held and Al outermost. In rev-vdW-DF2 its surface energy is 26% above that of the lowest face that was tried, (110), at chemical potentials midway between those of the film's equilibria with its two neighbouring solids. In rev-vdW-DF2's tests of this slab with Cl, CO and an adatom, a finer k-mesh than the energies' moved an energy of adsorption by up to 0.02 eV (1.4%), a wider cell (where the site was the same) by 0.007 eV (0.4%), and more held layers by 0.03 eV (1.9%), where the percentages are of those energies' mean size.", "method": "Plane-wave PAW DFT. rev-vdW-DF2 made the structures and vibrations, from starts that learned potentials proposed, and r²SCAN+rVV10, optB88-vdW and RPBE are single points on those structures. optB88-vdW is close kin to rev-vdW-DF2, so their agreement shows little, and RPBE has no dispersion, so it binds large fragments too weakly. A star marks what is adsorbed. Each fragment is alone in its cell on a clean face, where a film that grows is crowded and rough. Energies are electronic, with no zero-point energy unless they say so. The slab is Al48Ni36, with its lowest 48 atoms held, in a cell of 1.00 nm² by 27.5 Å, with a dipole correction. Its k-mesh is 2×2 shifted for structures and 3×3 shifted for energies, which are extrapolated from a Gaussian smearing of 0.2 eV. Each energy had a search for lower electronic states. rev-vdW-DF2's also tested for a magnet, and the other methods have spin only where it found one. Free molecules and solids were relaxed in rev-vdW-DF2 too, in cells and meshes of their own, and each method has one cutoff for them and the slab. Atoms count as bonded within 1.22 times the sum of their covalent radii plus 0.1 Å, and hollows of different stacking aren't told apart. Wavenumbers are with the slab held still, so by the reduced mass the stretch of a bond to one of its atoms is too low, by up to about half where that atom is much the lighter.", "search": "The learned potential PET-MAD relaxed 112 starts, which were made by docking it at random sites. It then tried 96 changes to the lowest. Another learned potential relaxed 144 more starts. DFT relaxed 5 of the proposed structures.", "known_errors": ["Against 9 binding energies of H, O and small molecules on Ru, Rh and Ir, derived from measurements, the mean absolute error was 0.33 eV (29% of the mean size) in rev-vdW-DF2, 0.49 (43%) in r²SCAN+rVV10, 0.33 (29%) in optB88-vdW and 0.29 (25%) in RPBE. In rev-vdW-DF2, all of them were too strong. RPBE's error is mostly that of NH₃ and two alkanes, which it binds too weakly or not at all. In rev-vdW-DF2, 7 differences between them of over 0.2 eV (0.61 on average) were 25% off, and 100% had the right sign. So rev-vdW-DF2 missed our pass mark (0.2 eV and 25%, with differences under 50% off and 85% right in sign). Trends between faces are barely tested. No measured case had a halogen, a precursor or a large ligand, or was on Mo or a compound.", "In all 26 whole reactions that were checked against tabulated enthalpies (of metal halides, carbonyls and RuO₄), all four methods put the way from the gaseous precursor to the film too far uphill, by a mean 1.6 to 1.9 eV a molecule (47% to 57% of the mean size). Their spread doesn't show this error, and how it's shared among the steps is unknown.", "A random 75 early fragments were searched again, about three times as hard and from another seed. In rev-vdW-DF2 that found a state over 0.1 eV lower (3% of a mean formation energy) in 6 of them, by at most 0.8 eV. The larger ones among them had had about 50 to 65 starts on PET-MAD, where later ones have 112."], "first_starts_that_became_something_else_on_PET-MAD": {"Ni* + acac*": 14, "Ni(cyclo[C(CH3)(O)C(CH3)(O)CH])*": 1}, "formation_energy_eV": {"reaction": "Ni(solid) + 5 CH4(g) + 2 H2O(g) → Ni(acac)* + 8.5 H2(g)", "rev-vdW-DF2": 1.93, "r²SCAN+rVV10": 2.53, "optB88-vdW": 1.61, "RPBE": 4.06, "range": "2.45 eV, 97% of their mean size (0.92 eV without RPBE)", "signs": "agree"}, "in_rev-vdW-DF2": {"bonded": "Ni to 4 Al and 1 Ni; O to 1 Al (×2); C to 1 Al (×2)", "bonds_to_the_slab_Å": {"Ni1–Al(s)": [2.33, 2.38, 2.42, 2.45], "Ni1–Ni(s)": [2.74], "O7–Al(s)": [1.87], "C8–Al(s)": [2.3], "C10–Al(s)": [2.08], "O15–Al(s)": [1.76]}, "own_bonds_Å": {"C2–C6": 1.49, "Ni1–O7": 2.12, "C6–O7": 1.32, "C6–C8": 1.41, "C8–C10": 1.54, "C10–C11": 1.53, "C10–O15": 1.43}, "bader_charge_e": -3.59, "bader_charges_e": {"Ni1": -1.28, "C2": 0.01, "C6": 0.61, "O7": -1.31, "C8": -0.38, "C10": -0.04, "C11": 0.03, "O15": -1.3}, "work_function_eV": {"clean": 4.22, "with_it": 3.94}, "d_band_centre_of_the_bonded_atoms_when_clean_eV": -1.98, "largest_move_of_a_slab_atom_Å": 0.12, "poses_and_their_eV_above_it_on_the_structures_mesh": [["Ni to 4 Al and 1 Ni; O to 1 Al (×2); C to 1 Al (×2)", 0.0], ["Ni to 4 Al and 1 Ni; O to 1 Al; C to 1 Al (×2); O to 2 Al", 0.03], ["Ni to 4 Al and 1 Ni; C to 1 Al (×3); O to 2 Al (×2)", 0.07], ["Ni to 4 Al and 1 Ni; O to 1 Al; C to 1 Al (×2); O to 2 Al", 0.24], ["Ni to 4 Al and 1 Ni; O to 1 Al (×2); C to 1 Al (×2)", 0.26]], "structure_Å": "Ni1 0.00 0.00 1.27; C2 -1.54 -2.62 3.27; H3 -2.16 -1.84 2.79; H4 -2.16 -3.46 3.58; H5 -1.09 -2.16 4.17; C6 -0.42 -3.03 2.36; O7 0.25 -2.03 1.80; C8 -0.12 -4.38 2.10; H9 -0.76 -5.07 2.67; C10 1.28 -4.96 1.84; C11 1.67 -5.81 3.06; H12 2.66 -6.26 2.88; H13 1.74 -5.18 3.96; H14 0.95 -6.62 3.24; O15 2.25 -3.93 1.68; Ni(s) 0.05 -0.03 -1.48; Al(s) -0.30 1.98 0.06; Al(s) 2.04 0.41 0.04; Al(s) -1.99 -0.33 0.01; Al(s) 0.51 -2.00 -0.05; Al(s) -1.11 -4.37 0.03; Al(s) 1.25 -6.00 0.05; Al(s) 2.86 -3.63 0.05"}, "run_times": ["a search for a fragment's poses with the learned potential PET-MAD (99 atoms): 815 s on 16 vCPUs (AMD EPYC).", "relaxations with a learned potential, and not DFT (99 atoms): 21 s on one shared H100.", "rev-vdW-DF2 relaxation of a slab, 6 runs (84 to 99 atoms): 53 to 221 s each on 16 vCPUs (AMD EPYC, Intel Xeon).", "rev-vdW-DF2 single point on a slab, with a search for lower electronic states, 4 runs (84 to 99 atoms): 37 to 849 s each on 16 vCPUs (AMD EPYC, Intel Xeon).", "r²SCAN+rVV10 single point on a slab, with a search for lower electronic states, 2 runs (84 to 99 atoms): 130 to 213 s each on 16 vCPUs (AMD EPYC).", "optB88-vdW single point on a slab, with a search for lower electronic states, 2 runs (84 to 99 atoms): 57 to 73 s each on 16 vCPUs (AMD EPYC, Intel Xeon).", "RPBE single point on a slab, with a search for lower electronic states, 2 runs (84 to 99 atoms): 44 to 45 s each on 16 vCPUs (AMD EPYC, Intel Xeon).", "rev-vdW-DF2 force constants of an adsorbate by finite differences in the DFT code, 3 runs (99 atoms): 540 to 1,276 s each on 16 vCPUs (Intel Xeon)."]}